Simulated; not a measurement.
{"formula": "SrPH", "space_group": "R3m", "property": "refractive index and optical absorption", "method": {"name": "r²SCAN by independent particles, moved to HSE06's gap, without excitons, local fields, phonons or spin–orbit coupling", "program": "dft", "known_error": "In our tests on 54 crystals with direct gaps over 1.2 eV, it missed the refractive index measured below the gap by 3% on average, while Abbe numbers were about a quarter too high, and absorption near the edge was often only half the measured."}, "notes": ["The onsets share the error of HSE06's gap. In our tests on 150 semiconductors to which it gave 1 to 4 eV, HSE06 missed the measured gap by 0.3 eV on average, and was up to about 1 eV too narrow in ionic ones.", "Coordinates of k are in the reciprocal axes of the conventional cell.", "The remaining notes are on the crystal's structure and ground state.", "The gap in r²SCAN is typically 20 to 30% too narrow, by our tests."], "structure": {"cell": {"a": 4.658, "c": 10.025}, "sites": [["Sr", "3a", 0, 0, 0], ["P", "3a", 0, 0, 0.4995], ["H", "3a", 0, 0, 0.356]], "relaxed_in": "r²SCAN", "starting_structure": "a calculated one from the Open Quantum Materials Database"}, "values": {"refractive_index_at_long_wavelengths": 2.38, "electronic_permittivity": 5.65, "refractive_index_at_589_nm": 2.64, "refractive_index_at_589_nm_by_polarisation": {"across c": 2.69, "along c": 2.54}, "birefringence_at_long_wavelengths": 0.074, "birefringence_at_589_nm": 0.151, "abbe_number": null, "onset_of_direct_absorption_at_1_per_μm_eV": 2.54, "onset_above_band_gap_eV": 0.99, "onset_of_direct_absorption_at_10_per_μm_eV": 2.73, "direct_absorption_at_589_nm_per_μm": 0, "efficiency_of_an_ideal_solar_cell_0.5_μm_thick_by_direct_absorption_percent": 6.3}, "ground_state": {"method": "r²SCAN", "program": "dft", "energy_above_hull_meV_per_atom": 0, "magnetic_order": "none"}, "notes_on_the_results": {"notes": ["Every transition is moved up by 0.50 eV, which makes the least direct gap 2.54 eV, as in HSE06. The band gap in HSE06 is 1.55 eV, and without phonons nothing is absorbed between the two.", "The transition across r²SCAN's least direct gap, at the zone-boundary point k = (0, 0.5, 1), is allowed: its Kane energy 2|p|²/m is 1.57 eV, as a mean over polarisations (2.4 across c and 0.00 along c). Another strong transition lies only 0.14 eV higher, and isn't counted.", "Some polarisation reaches 1 per μm at 2.54 eV, and at 2.66 eV all of them do, a spread of 0.12 eV. By axis, it is first reached at 2.54 eV across c and 2.66 eV along c.", "Up to 10 eV, the mean ε₂, smoothed by 0.1 eV, has peaks of 6.1 at 3.8 eV and 8.0 at 6.9 eV.", "The mean index rises by 0.4605 from 656 to 486 nm, for an Abbe number of 3.6, which doesn't count, since the crystal absorbs at or near those wavelengths.", "Sunlight (AM1.5G) offers 27.4 mA/cm² above the band gap of 1.55 eV, of which a film 500 nm thick on a mirror, with no reflection at its front, absorbs 5.7 by direct transitions. With only the radiative loss of a perfect absorber with that gap, a film's efficiency would be 6.3%. With so indirect a gap a real film also absorbs with a phonon's help, as silicon does, and could be far more efficient."]}, "run_times": {"this_property": ["HSE06 single point with band energies (3 atoms, 7×7×7 k-mesh, bands at 1 k-point): 9 s on 16 vCPUs (Intel Xeon).", "r²SCAN single point with independent-particle optics (3 atoms, 7×7×7 k-mesh, 26 bands, k·p interpolation between the k-points): 8 s on 4 vCPUs (AMD EPYC).", "r²SCAN single point with independent-particle optics (3 atoms, 7×7×7 k-mesh, 1 k-point for the optics, 11 empty bands): 3 s on 4 vCPUs (AMD EPYC).", "Together these used 3.1 vCPU-minutes."]}}